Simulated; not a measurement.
{"formula": "Ba5Nb4O15", "space_group": "P-3m1", "property": "band gap", "method": {"name": "HSE06, without phonons or spin–orbit coupling, but for the values that name the coupling", "program": "dft", "known_error": "In our tests on 35 oxides of early transition metals to which it gave over 4 eV, HSE06's gap was always wider than the measured one, mostly an edge of absorption, by 1.0 eV on average."}, "structure": {"cell": {"a": 5.811, "c": 11.821}, "sites": [["Ba", "1a", 0, 0, 0], ["Ba", "2d", "1/3", "2/3", 0.2083], ["Ba", "2d", "1/3", "2/3", 0.5708], ["Nb", "2c", 0, 0, 0.317], ["Nb", "2d", "1/3", "2/3", 0.8948], ["O", "3e", 0.5, 0, 0], ["O", "6i", 0.1634, 0.8366, 0.3871], ["O", "6i", 0.1696, 0.8304, 0.8082]], "relaxed_in": "r²SCAN", "starting_structure": "a measured one from the Crystallography Open Database"}, "values": {"band_gap_eV": 4.15, "gap_type": "indirect", "valence_top_at": "A", "conduction_bottom_at": "Γ", "least_direct_gap_eV": 4.18, "least_direct_gap_at": "A", "band_gap_with_spin_orbit_eV": 4.14}, "measured": ["The measured optical gap is 3.91 eV, at an unstated temperature, from the onset of diffuse reflectance, on a powder, taken here to be of the form with space group P-3m1 (Miseki et al., Energy & Environmental Science, 2009).", "A measured optical gap includes the effect of vibrations, which usually narrow it, by as much as 1 eV in the widest gaps. The exciton's binding lowers it too, and only some calculations include that. It can lie above a calculated one where the gap is indirect or forbidden, or where it is read from a Tauc plot, which depends on the kind of transition that is assumed.", "Measured: band gap 3.8 eV.", "Measured: band gap 3.59 eV (powder, UV-vis diffuse reflectance).", "Measured: band gap 3.78 eV (powder, diffuse reflectance).", "Measured: smallest direct gap 3.9 eV (powder, diffuse reflectance)."], "ground_state": {"method": "r²SCAN", "program": "dft", "energy_above_hull_meV_per_atom": 0, "band_gap_eV": 3.21, "magnetic_order": "none"}, "notes_on_the_results": {"notes": ["At their nearest, the two edges' k-points lie 0.27 Å⁻¹ apart.", "The gap with spin–orbit coupling is HSE06's, less the 0.01 eV that the coupling takes from the gap in r²SCAN on this structure."]}, "run_times": {"this_property": ["HSE06 single point with band energies (24 atoms, 36 k-points, bands at 1 k-point): 74 s on 16 vCPUs (AMD EPYC).", "r²SCAN+SOC single point with band energies (24 atoms, 36 k-points, with a search for the band edges): 8.6 min on 16 vCPUs (AMD EPYC).", "Together these used 2.6 vCPU-hours.", "Of these, the runs added for a study of the band edges with spin–orbit coupling used 2.3 vCPU-hours."]}}